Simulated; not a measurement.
{"formula": "MgCdGe2As4", "space_group": "I-4", "property": "shifts of the vibrations at Γ with pressure", "method": {"name": "harmonic modes at Γ, from force constants by displacements in r²SCAN+rVV10, in cells with 2% less and more volume, with the shape and atoms relaxed", "program": "The DFT code, with our own scripts for the modes and their slopes", "known_error": "In our tests on 14 insulators without moments, half of 62 measured slopes, all under 10 cm⁻¹ per GPa, were met within 0.4, and nine in ten within 1.1."}, "notes": ["A Grüneisen parameter is −d ln ν/d ln V, and a slope is that times the frequency over the bulk modulus, both at zero pressure and 0 K.", "In our tests, two codes' Grüneisen parameters differed by up to 0.15 for lines above 170 cm⁻¹, and mostly by up to 0.4 for those from 90 to 150, and none under 90 was compared. For a line near 90 cm⁻¹ that pressure softens fast, they were −5.9 and −4.4.", "Polar modes are taken at their transverse frequencies."], "caution": "The crystal's structure or ground state is in some doubt; see the notes after the results.", "values": {"highest_mode_slope_cm-1_per_GPa": 7.9, "highest_mode_gruneisen_parameter": 1.65, "least_gruneisen_parameter_of_modes_from_50_cm-1": -2.2, "modes": [{"frequency_cm-1": 57, "symmetry": "E", "allowed_in": "Raman and infrared", "gruneisen_parameter": -2.2, "slope_cm-1_per_GPa": -2.0, "kinetic_energy_and_motion": "As 47%, Cd 35%"}, {"frequency_cm-1": 72, "symmetry": "B", "allowed_in": "Raman and infrared", "gruneisen_parameter": 0.0, "slope_cm-1_per_GPa": 0.0, "kinetic_energy_and_motion": "Cd 55%, As 23%, Ge 22%"}, {"frequency_cm-1": 103, "symmetry": "E", "allowed_in": "Raman and infrared", "gruneisen_parameter": -0.3, "slope_cm-1_per_GPa": -0.5, "kinetic_energy_and_motion": "As 51%, Ge 38%"}, {"frequency_cm-1": 111, "symmetry": "B", "allowed_in": "Raman and infrared", "gruneisen_parameter": -0.4, "slope_cm-1_per_GPa": -0.7, "kinetic_energy_and_motion": "As 49%, Ge 25%, Mg 25%"}, {"frequency_cm-1": 174, "symmetry": "E", "allowed_in": "Raman and infrared", "gruneisen_parameter": 1.4, "slope_cm-1_per_GPa": 3.9, "kinetic_energy_and_motion": "As 43%, Cd 38%, Ge 15%"}, {"frequency_cm-1": 179, "symmetry": "A", "allowed_in": "Raman", "gruneisen_parameter": 1.05, "slope_cm-1_per_GPa": 3.0, "kinetic_energy_and_motion": "As 100%"}, {"frequency_cm-1": 191, "symmetry": "A", "allowed_in": "Raman", "gruneisen_parameter": 1.26, "slope_cm-1_per_GPa": 3.9, "kinetic_energy_and_motion": "As 100%"}, {"frequency_cm-1": 195, "symmetry": "B", "allowed_in": "Raman and infrared", "gruneisen_parameter": 0.98, "slope_cm-1_per_GPa": 3.1, "kinetic_energy_and_motion": "As 56%, Cd 25%, Ge 19%"}, {"frequency_cm-1": 206, "symmetry": "A", "allowed_in": "Raman", "gruneisen_parameter": 1.4, "slope_cm-1_per_GPa": 4.6, "kinetic_energy_and_motion": "As 100%; stretches Ge–As"}, {"frequency_cm-1": 249, "symmetry": "B", "allowed_in": "Raman and infrared", "gruneisen_parameter": 1.22, "slope_cm-1_per_GPa": 4.8, "kinetic_energy_and_motion": "Ge 64%, As 31%; stretches Ge–As"}, {"frequency_cm-1": 250, "symmetry": "E", "allowed_in": "Raman and infrared", "gruneisen_parameter": 1.34, "slope_cm-1_per_GPa": 5.3, "kinetic_energy_and_motion": "Ge 56%, As 33%; stretches Ge–As"}, {"frequency_cm-1": 265, "symmetry": "E", "allowed_in": "Raman and infrared", "gruneisen_parameter": 1.52, "slope_cm-1_per_GPa": 6.4, "kinetic_energy_and_motion": "Ge 50%, As 47%; stretches Ge–As"}, {"frequency_cm-1": 266, "symmetry": "B", "allowed_in": "Raman and infrared", "gruneisen_parameter": 1.47, "slope_cm-1_per_GPa": 6.2, "kinetic_energy_and_motion": "As 55%, Ge 44%; stretches Ge–As"}, {"frequency_cm-1": 290, "symmetry": "B", "allowed_in": "Raman and infrared", "gruneisen_parameter": 1.38, "slope_cm-1_per_GPa": 6.4, "kinetic_energy_and_motion": "Mg 65%, As 34%; stretches Mg–As"}, {"frequency_cm-1": 299, "symmetry": "E", "allowed_in": "Raman and infrared", "gruneisen_parameter": 1.65, "slope_cm-1_per_GPa": 7.9, "kinetic_energy_and_motion": "Mg 67%, As 28%; stretches Mg–As"}], "bulk_modulus_GPa": 63, "percent_change_of_axes_for_1_percent_of_volume": {"a": 0.29, "c": 0.42}}, "structure": {"cell": {"a": 5.949, "c": 11.142}, "sites": [["Mg", "2a", 0, 0, 0], ["Cd", "2c", 0, 0.5, 0.25], ["Ge", "2b", 0, 0, 0.5], ["Ge", "2d", 0, 0.5, 0.75], ["As", "8g", 0.2232, 0.2532, 0.6232]], "relaxed_in": "r²SCAN+rVV10", "starting_structure": "a calculated one from the Open Quantum Materials Database"}, "ground_state": {"method": "r²SCAN+rVV10", "program": "dft", "energy_above_hull_meV_per_atom": 6, "magnetic_order": "none"}, "notes_on_the_results": {"notes": ["A separate calculation of its harmonic spectrum, by frozen waves, found no imaginary mode at its own wavevectors.", "The remaining notes are on the crystal's structure and ground state.", "At its size, the gap in r²SCAN+rVV10 is typically 20 to 40% too narrow, by our tests, and can be under half the real one."]}, "run_times": {"this_property": ["r²SCAN+rVV10 relaxation in a fixed cell, 7 runs (8 atoms, 200 k-points): from 7 s (1 step) to 21 s (3 steps) on 16 vCPUs (AMD EPYC), summing to 80 s.", "r²SCAN+rVV10 finite-difference Γ-point phonons with their ground state, 4 runs (8 atoms): from 2.0 min (200 k-points) to 6.2 min (800 k-points) on 16 vCPUs (AMD EPYC), summing to 20 min.", "Together these used 5.7 vCPU-hours."]}}